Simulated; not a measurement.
{"formula": "Mg14CoSn", "space_group": "P-6m2", "property": "altermagnetism and spin splitting", "method": {"name": "r²SCAN", "program": "dft", "known_error": "Its classing of a given order agreed with a second analysis for all 137 antiferromagnets in our tests, so it is as sure as the calculated order and structure."}, "notes": ["The values leave out spin–orbit coupling.", "The remaining notes are on the crystal's structure and ground state.", "r²SCAN puts the magnetic metals Cr, Fe and Co too low in energy beside many of their compounds, so one that has been made can seem unstable, most of all where that element is among its competing phases.", "r²SCAN can give a metal moments that are too large, or that the real one lacks, and can choose the wrong order."], "caution": "The crystal's structure or ground state is in some doubt; see the notes after the results.", "values": {"is_altermagnet": false, "largest_spin_moment_within_a_sphere_μB": 1.85}, "structure": {"cell": {"a": 6.27, "c": 10.082}, "sites": [["Mg", "2g", 0, 0, 0.2512], ["Mg", "3j", 0.8352, 0.1648, 0], ["Mg", "3k", 0.8328, 0.1672, 0.5], ["Mg", "6n", 0.496, 0.504, 0.2382], ["Co", "1c", "1/3", "2/3", 0], ["Sn", "1d", "1/3", "2/3", 0.5]], "relaxed_in": "r²SCAN", "starting_structure": "a calculated one from the Alexandria database"}, "ground_state": {"method": "r²SCAN", "program": "dft", "energy_above_hull_meV_per_atom": 92, "magnetic_order": "antiferromagnetic"}, "notes_on_the_results": {"notes": ["In the calculated order, spins are opposed in 2/3 of the Co–Co pairs at 6.27 Å. The real crystal's pattern can be another.", "It isn't an altermagnet, since a translation takes one spin's atoms to the other's, which makes the two spins' bands the same at every k-point. None of the orders that were searched is one.", "The remaining notes are on the crystal's structure and ground state.", "In its magnetic order, a distortion shifts atoms by up to 0.02 Å, which is averaged out in the structure that is given."]}}